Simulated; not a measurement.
{"title": "Dissociative adsorption, on Ru(0001), with a quarter layer of O in hcp hollows (2×2): Pt(MeCp)Me₃ dissociates at a C–H bond of the ring's methyl", "sort": "dissociative adsorption", "process": "Steps of this sort occur in chemical vapour and atomic layer deposition. These molecules and this surface are one of many combinations that were calculated for comparison, and need not be a working process.", "equation": "Pt(MeCp)Me₃ → C₉H₁₅Pt* + H*", "notation": "A star marks what is bound to the surface. MeCp is methylcyclopentadienyl and Me is methyl.", "surface": "Ru(0001), with a quarter layer of O in hcp hollows (2×2)", "molecules": ["Pt(MeCp)Me₃, trimethyl(methylcyclopentadienyl)platinum"], "series": [{"series": "on several surfaces: Pt(MeCp)Me₃ dissociates at a C–H bond of the ring's methyl", "what_changes": "the surface", "here": "Ru(0001), with a quarter layer of O in hcp hollows (2×2)"}], "method": {"slab": "The slab was cut from the bulk crystal, with 4 atomic layers. The lowest 2 are held at the bulk's places. The cell has r²SCAN+rVV10's own lattice constants. For this record DFT relaxed all but the 32 held atoms of the slab's 68 (Ru₆₄O₄), in a periodic cell of 10.79 by 10.79 Å at 120° (1.01 nm²) that is 27.5 Å high.", "dft": "Plane-wave PAW DFT in our DFT code, with a cutoff of 570 eV (around which the plane waves fade out), a 3×3 mesh of k-points shifted from Γ by 0.5 and 0.5 of a step, Gaussian smearing of 0.2 eV and a dipole correction. Each gas is one molecule in a box, at the same cutoff. Structures were converged on r²SCAN+rVV10's own forces, to 0.03 eV/Å unless a doubt says otherwise, by our optimiser, in which a learned potential only chooses the next point. Each energy is then a single point with a search for lower electronic states, magnetic ones included. The values in rev-vdW-DF2 and RPBE are such single points on r²SCAN+rVV10's structures, and not those methods' own minima or saddles. RPBE has no dispersion term, so can put a state that dispersion binds, as it does a large adsorbed molecule, far too high.", "search": "Paths were searched with the potential PET-MAD (PET-MAD-S 1.6, learned from r²SCAN without spin), with D3(BJ) added. From 8 choices of reacting atoms it relaxed 224 poses with the bonds half made, tried to climb from 32 of them to saddles, and drove the bonds from 20 other starts, and found 33 paths, repeats included. The choices were of these sorts: with the molecule's H brought to an O atom bonded to three Ru, and its C to a Ru atom bonded to nine Ru; with the molecule's H brought to an O atom bonded to three Ru, and its C to a Ru atom bonded to one O and nine Ru; over one Ru atom; with the molecule's H brought to a Ru atom bonded to one O and nine Ru, and its C to a Ru atom bonded to nine Ru; with the molecule's H brought to a Ru atom bonded to nine Ru, and its C to a Ru atom bonded to one O and nine Ru; with the molecule's H brought to a Ru atom bonded to one O and nine Ru, and its C to a Ru atom bonded to one O and nine Ru. A second learned potential made 191 further searches for saddles and relaxed 200 poses of the adsorbed gas. 9 of the lowest paths were then tried in DFT. The record gives one that runs downhill from the gas if there is one, and otherwise the lowest, preferring those without side reactions. Each saddle has a negative curvature in DFT, and was followed down on both sides. A lower path, or another reaction altogether, may exist. Any barrier between the gas and the path's start wasn't searched for in DFT.", "zero_point_terms": "They are harmonic, from the vibrations of 6 atoms at and around the reacting bonds, with all the others held. Each is for r²SCAN+rVV10's own states, and needn't suit a method whose value is between others. None is given for a value whose free molecule isn't wholly among those atoms.", "warnings": "The optimiser's points go through the program's interface for dynamics, which can warn of a trajectory's energy whenever the search jumps to an unrelated structure. A real change of electronic state at a given structure shows against its single point, and is then listed as a doubt."}, "known_errors": ["This sort of step missed our check against measurements. Against 10 barriers from the gas to the dissociation of H₂, CH₄ and NH₃ on elemental metals, derived from experiments, r²SCAN+rVV10 was off by 0.34 eV on average (55% of their mean size), and too low in 9. Of 24 differences over 0.3 eV between those cases, r²SCAN+rVV10 had the right sign in 24, and was off by 0.26 eV (35%) on average. Most of the references are for a rigid face, where ours relaxes. That of H₂ on Ru is on the way in from the gas, where ours is a later saddle. No precursor was checked.", "In 97 random steps of this kind, searched with one potential, a second search with twice the tries found a path more than 0.1 eV lower, or one with no barrier, in 16, where barriers averaged 0.9 eV. Three slower ones hadn't ended, and neither search can find a mechanism that wasn't among its routes.", "On our structures, mostly of non-metals, VASP's single points repeated 133 of r²SCAN+rVV10's barriers to 0.008 eV on average (1% of their mean size), and 159 reaction energies to 0.012 eV (1%). A finer k-mesh moved such values by under 0.01 eV on average (under 1%), and by 0.17 eV at most.", "Energies are electronic ones, extrapolated to no smearing, with no zero-point, thermal or entropy terms and no spin–orbit coupling. They hold for this slab and coverage, and the slab's size wasn't varied for this case."], "reacting_bonds": {"site_and_mechanism": "over one Ru atom", "bonds_to_break": ["H77–C72"], "pairs_that_the_search_drew_together": ["H77–Ru64", "C72–Ru64"]}, "outcome": "One saddle was found on the path.", "values": [{"quantity": "barrier", "definition": "The energy of the saddle less that of the path's start.", "eV": {"r²SCAN+rVV10": 0.92, "rev-vdW-DF2": 0.97, "RPBE": 1.47}, "agreement": "The slab's 2 methods with dispersion span 0.05 eV, or 5% of r²SCAN+rVV10's value.", "zero_point_term_to_add_eV": {"r²SCAN+rVV10": -0.17}}, {"quantity": "saddle's energy from the gas", "definition": "The energy of the saddle less that of the reactants apart. It's negative where the saddle lies below the gas's level.", "eV": {"r²SCAN+rVV10": -0.35, "rev-vdW-DF2": -0.04, "RPBE": 1.83}, "agreement": "The slab's 2 methods with dispersion agree on the sign, and span 0.31 eV, or 89% of r²SCAN+rVV10's value. RPBE, without dispersion, has the opposite sign to r²SCAN+rVV10."}, {"quantity": "reverse barrier", "definition": "The energy of the saddle less that of the path's end.", "eV": {"r²SCAN+rVV10": 0.18, "rev-vdW-DF2": 0.17, "RPBE": 0.09}, "agreement": "The slab's 2 methods with dispersion span 0.01 eV, or 6% of r²SCAN+rVV10's value.", "zero_point_term_to_add_eV": {"r²SCAN+rVV10": -0.05}}, {"quantity": "largest rise", "definition": "Each method's own largest rise from one state to a later one, between the reactants and the products, among the states that it calculated. In r²SCAN+rVV10 it's from the path's start to the saddle.", "eV": {"r²SCAN+rVV10": 0.92, "rev-vdW-DF2": 0.97, "RPBE": 1.83}, "agreement": "The slab's 2 methods with dispersion span 0.05 eV, or 5% of r²SCAN+rVV10's value.", "zero_point_term_to_add_eV": {"r²SCAN+rVV10": -0.17}}, {"quantity": "adsorption energy", "definition": "The energy of the path's start less that of the reactants apart. It's negative where the gas binds, before it reacts. Only places near the reacting sites were searched.", "eV": {"r²SCAN+rVV10": -1.27, "rev-vdW-DF2": -1.0, "RPBE": 0.36}, "agreement": "The slab's 2 methods with dispersion agree on the sign, and span 0.27 eV, or 21% of r²SCAN+rVV10's value. RPBE, without dispersion, has the opposite sign to r²SCAN+rVV10."}, {"quantity": "reaction energy", "definition": "The energy of the path's end less that of the reactants apart. It's negative where the step releases energy. The product is the minimum in which this path ends, and may not be the lowest.", "eV": {"r²SCAN+rVV10": -0.53, "rev-vdW-DF2": -0.2, "RPBE": 1.74}, "agreement": "The slab's 2 methods with dispersion agree on the sign, and span 0.33 eV, or 62% of r²SCAN+rVV10's value. RPBE, without dispersion, has the opposite sign to r²SCAN+rVV10."}, {"quantity": "reaction energy to the lowest product found", "definition": "The same equation's energy, to the lowest product of a separate search over sites and conformers, which a learned potential proposed and DFT relaxed. No path to that product was calculated. This case's series take this value. Its route or site, before it relaxed: with the molecule's H brought to a Ru atom bonded to one O and nine Ru, and its C to a Ru atom bonded to one O and nine Ru. In it C72 is bonded to H78, H79, C71 and Ru49; H77 is bonded to Ru64, Ru49 and Ru52.", "eV": {"r²SCAN+rVV10": -0.86, "rev-vdW-DF2": -0.55, "RPBE": 1.27}, "agreement": "The slab's 2 methods with dispersion agree on the sign, and span 0.31 eV, or 36% of r²SCAN+rVV10's value. RPBE, without dispersion, has the opposite sign to r²SCAN+rVV10."}], "rate_constants": {"about": "log₁₀ of rates in s⁻¹ over one saddle at one site, by harmonic transition-state theory. Each takes its method's energies, and r²SCAN+rVV10's quantum vibrations of the atoms that the zero-point terms cover, with those under 50 cm⁻¹ raised to that. The spread is that of the methods with dispersion. It isn't the whole error, since tunnelling, other paths, anharmonic motion and the other atoms' entropy are left out. None is given where a barrier is too low for the theory, or from a molecule that the method binds by under 3kT. They haven't been checked against measurements, and aren't rates of growth or etching.", "tables": [{"of": "From the path's start over the saddle. The molecule can desorb instead, so this doesn't rank gases by how readily they react.", "rates": [{"celsius": 100, "log10_per_second": {"r²SCAN+rVV10": 2.1, "rev-vdW-DF2": 1.5, "RPBE": null}, "spread_in_decades": 0.6}, {"celsius": 200, "log10_per_second": {"r²SCAN+rVV10": 4.3, "rev-vdW-DF2": 3.8, "RPBE": null}, "spread_in_decades": 0.5}, {"celsius": 300, "log10_per_second": {"r²SCAN+rVV10": 5.7, "rev-vdW-DF2": 5.3, "RPBE": null}, "spread_in_decades": 0.4}, {"celsius": 400, "log10_per_second": {"r²SCAN+rVV10": 6.7, "rev-vdW-DF2": 6.4, "RPBE": null}, "spread_in_decades": 0.3}]}, {"of": "Backwards from the path's end over the saddle.", "rates": [{"celsius": 100, "log10_per_second": {"r²SCAN+rVV10": 11.0, "rev-vdW-DF2": 11.2, "RPBE": null}, "spread_in_decades": 0.2}, {"celsius": 200, "log10_per_second": {"r²SCAN+rVV10": 11.5, "rev-vdW-DF2": 11.6, "RPBE": null}, "spread_in_decades": 0.1}, {"celsius": 300, "log10_per_second": {"r²SCAN+rVV10": 11.8, "rev-vdW-DF2": 11.9, "RPBE": null}, "spread_in_decades": 0.1}, {"celsius": 400, "log10_per_second": {"r²SCAN+rVV10": 12.0, "rev-vdW-DF2": 12.2, "RPBE": null}, "spread_in_decades": 0.2}]}]}, "states": {"about": "All of these are r²SCAN+rVV10's, unless a key names another method. An atom's number is its place in the cell, and a bonded neighbour is any atom within about 1.3 times the sum of the covalent radii, which at a saddle can be a mere contact. Energies count from the surface before the step, with any arriving gas far away. An imaginary wavenumber is from DFT's curvature along a direction that the optimiser's model gave, so its size is a lower limit. Stiff vibrations are the harmonic ones above 1300 cm⁻¹, of the atoms around the reacting bonds alone. Where a molecule has no bound empty level, its LUMO is a state of its box. A d band's centre is taken from 10 eV below the Fermi level to 5 eV above. The dipole is the whole cell's, and is positive where its positive end is on top.", "in_order": [{"state": "the surface before the step", "is": "a minimum", "bonded_neighbours_Å": {"Ru64": "9 Ru at 2.55 to 2.70"}, "bader_charges_e": {"Ru64": -0.01}, "work_function_eV": 5.29, "d_band_centres_from_the_fermi_level_eV": {"Ru64": -1.7}, "dipole_e_Å": -0.09}, {"state": "the arriving gas", "is": "a molecule of PtC₉H₁₆", "lengths_Å": {"H77–C72": 1.09}, "stiff_vibrations_per_cm": [1330, 1405, 1480, 1483, 3030, 3089, 3114], "bonded_neighbours_Å": {"C72": "H77 1.09, H78 1.09, H79 1.09, C71 1.49", "H77": "C72 1.09"}, "bader_charges_e": {"C72": 0.06, "H77": 0.01}, "homo_lumo_gap_eV": {"r²SCAN+rVV10": 4.37}}, {"state": "the path's start", "is": "a minimum", "energy_eV": -1.27, "lengths_Å": {"H77–C72": 1.09, "H77–Ru64": 6.56, "C72–Ru64": 5.52}, "stiff_vibrations_per_cm": [1328, 1400, 1460, 1474, 2997, 3055, 3105], "bonded_neighbours_Å": {"Ru64": "9 Ru at 2.55 to 2.70", "C72": "H77 1.09, H79 1.09, H78 1.09, C71 1.49", "H77": "C72 1.09"}, "bader_charges_e": {"Ru64": -0.03, "C72": 0.05, "H77": 0.01, "sum over the atoms from the gas": 0.12}, "work_function_eV": 4.2, "dipole_e_Å": 0.52, "other_bonds_since_the_reactants": "Ru56–H86 formed"}, {"state": "the saddle", "is": "a saddle", "energy_eV": -0.35, "lengths_Å": {"H77–C72": 1.65, "H77–Ru64": 1.73, "C72–Ru64": 2.36}, "imaginary_wavenumber_per_cm": 828, "stiff_vibrations_per_cm": [1311, 1436, 1512, 3046, 3126], "bonded_neighbours_Å": {"Ru64": "H77 1.73, C72 2.36, 9 Ru at 2.61 to 2.73", "C72": "H79 1.09, H78 1.09, C71 1.46, Ru64 2.36", "H77": "Ru64 1.73"}, "bader_charges_e": {"Ru64": 0.11, "C72": -0.16, "H77": -0.08, "sum over the atoms from the gas": -0.03}, "work_function_eV": 4.01, "dipole_e_Å": 0.62, "other_bonds_since_the_reactants": "Ru56–H86 formed"}, {"state": "the path's end", "is": "a minimum", "energy_eV": -0.53, "lengths_Å": {"H77–C72": 2.22, "H77–Ru64": 1.82, "C72–Ru64": 2.24}, "stiff_vibrations_per_cm": [1308, 1434, 3005, 3110], "bonded_neighbours_Å": {"Ru64": "H77 1.82, C72 2.24, 9 Ru at 2.62 to 2.77", "C72": "H78 1.09, H79 1.09, C71 1.46, Ru64 2.24", "H77": "Ru64 1.82, Ru61 1.82, Ru60 1.84"}, "bader_charges_e": {"Ru64": 0.17, "C72": -0.17, "H77": -0.19, "sum over the atoms from the gas": -0.19}, "work_function_eV": 4.08, "dipole_e_Å": 0.58, "other_bonds_since_the_reactants": "Ru56–H86, Ru60–H77 and Ru61–H77 formed"}]}, "structures": {"about": "Positions in Å of the reacting groups and the atoms that hold them, with the vacuum along +z. The slab is periodic in its plane, so two bonded atoms may be printed a cell apart. The minima and saddles are r²SCAN+rVV10's.", "the path's start": "Ru56 0.00 7.79 12.31; Ru60 2.71 7.88 12.36; Ru61 3.97 10.08 12.37; Ru64 5.39 7.79 12.27; Pt69 0.91 7.24 16.64; C70 3.15 7.82 16.31; C71 2.50 8.98 16.85; C72 2.41 10.31 16.18; C73 2.01 8.64 18.13; C74 2.34 7.27 18.40; C75 3.07 6.78 17.28; H76 3.64 7.75 15.35; H77 1.67 10.95 16.65; H78 2.15 10.21 15.12; H79 3.38 10.82 16.21; H80 1.46 9.30 18.78; H81 2.13 6.73 19.31; H82 3.45 5.78 17.16; C83 -0.15 7.93 15.00; H84 -0.10 9.01 14.97; H85 -1.17 7.57 14.99; H86 0.47 7.45 14.18; C87 -0.95 7.19 17.55; H88 -1.35 8.20 17.61; H89 -0.83 6.79 18.56; H90 -1.65 6.56 16.99; C91 0.43 5.34 15.99; H92 0.33 4.68 16.85; H93 -0.50 5.34 15.42; H94 1.25 4.99 15.35", "the saddle": "Ru56 0.01 7.79 12.30; Ru60 2.68 7.88 12.37; Ru61 3.95 10.11 12.38; Ru64 5.38 7.78 12.36; Pt69 1.77 6.98 16.31; C70 4.22 6.19 16.25; C71 4.41 7.50 15.75; C72 5.35 7.91 14.71; C73 3.75 8.39 16.67; C74 3.31 7.65 17.78; C75 3.55 6.26 17.51; H76 4.56 5.28 15.76; H77 4.28 8.39 13.54; H78 6.18 7.21 14.65; H79 5.70 8.93 14.89; H80 3.74 9.47 16.58; H81 2.89 8.05 18.69; H82 3.38 5.43 18.18; C83 0.41 7.89 15.04; H84 0.73 8.91 14.82; H85 -0.62 7.88 15.41; H86 0.44 7.20 14.14; C87 0.35 7.30 17.75; H88 0.28 8.37 17.94; H89 0.67 6.78 18.65; H90 -0.61 6.91 17.42; C91 0.76 5.24 15.90; H92 0.69 4.65 16.81; H93 -0.24 5.42 15.51; H94 1.35 4.70 15.15", "the path's end": "Ru56 0.01 7.79 12.30; Ru60 2.67 7.87 12.37; Ru61 3.97 10.13 12.39; Ru64 5.40 7.76 12.40; Pt69 1.82 7.06 16.21; C70 4.27 6.32 16.40; C71 4.54 7.48 15.63; C72 5.59 7.60 14.63; C73 3.85 8.56 16.28; C74 3.34 8.10 17.51; C75 3.56 6.68 17.58; H76 4.62 5.32 16.16; H77 4.06 8.58 13.33; H78 6.32 6.80 14.74; H79 6.08 8.57 14.74; H80 3.85 9.59 15.94; H81 2.88 8.71 18.28; H82 3.36 6.04 18.42; C83 0.35 7.83 14.97; H84 0.59 8.87 14.74; H85 -0.65 7.75 15.38; H86 0.40 7.12 14.09; C87 0.46 7.40 17.70; H88 0.26 8.46 17.76; H89 0.88 7.04 18.64; H90 -0.46 6.85 17.49; C91 0.89 5.25 15.94; H92 0.89 4.71 16.88; H93 -0.13 5.36 15.58; H94 1.48 4.70 15.19"}, "run_times": ["search for the step's paths with the learned potential PET-MAD and D3(BJ) (94 atoms): 2,391 s on 16 vCPUs (AMD EPYC).", "first guesses at the step's saddles with the learned potential PET-MAD and D3(BJ) (94 atoms): 472 s on 16 vCPUs (AMD EPYC).", "searches for saddles and their ends with a learned potential, and not DFT, 3 runs (94 atoms): 31 to 92 s each on one shared H100.", "turning groups about their bonds, with no energies: 2 s on 4 vCPUs (AMD EPYC).", "relaxations with a learned potential, and not DFT, 2 runs (94 atoms): 68 to 71 s each on one shared H100.", "checks of the proposed structures with the learned potential PET-MAD and D3(BJ), 2 runs (94 atoms): 17 to 91 s each on 8 vCPUs (AMD EPYC, Intel Xeon).", "r²SCAN+rVV10 relaxation in our DFT code, with the learned potential PET-MAD choosing the steps, 9 runs (68 to 94 atoms): 89 to 3,668 s each on 16 vCPUs (AMD EPYC, Intel Xeon).", "r²SCAN+rVV10 single point in our DFT code, with a search for lower electronic states, 12 runs (68 to 94 atoms): 955 to 4,239 s each on 16 vCPUs (AMD EPYC, AMD EPYC 9755, Intel Xeon).", "r²SCAN+rVV10 relaxation of a molecule in our DFT code, with the learned potential PET-MAD choosing the steps (26 atoms): 58 s on 8 vCPUs (AMD EPYC).", "r²SCAN+rVV10 single point of a molecule in our DFT code, with a search for lower electronic states (26 atoms): 50 s on 8 vCPUs (AMD EPYC).", "r²SCAN+rVV10 search for saddles and their ends in our DFT code, with the learned potential PET-MAD choosing the steps (94 atoms): 13,188 s on 16 vCPUs (Intel Xeon).", "search for the lowest product with the learned potential PET-MAD and D3(BJ) (94 atoms): 460 s on 16 vCPUs (AMD EPYC).", "rev-vdW-DF2 single point in our DFT code, with a search for lower electronic states, 2 runs (68 to 94 atoms): 439 to 441 s each on 16 vCPUs (AMD EPYC, Intel Xeon).", "RPBE single point in our DFT code, with a search for lower electronic states, 2 runs (68 to 94 atoms): 777 to 1,325 s each on 16 vCPUs (Intel Xeon).", "rev-vdW-DF2 single point of a molecule in our DFT code, with a search for lower electronic states (26 atoms): 46 s on 8 vCPUs (AMD EPYC).", "RPBE single point of a molecule in our DFT code, with a search for lower electronic states (26 atoms): 22 s on 8 vCPUs (AMD EPYC).", "rev-vdW-DF2 single points on 3 structures in our DFT code, with a search for lower electronic states (94 atoms): 2,727 s on 16 vCPUs (AMD EPYC).", "RPBE single points on 3 structures in our DFT code, with a search for lower electronic states (94 atoms): 1,153 s on 16 vCPUs (AMD EPYC).", "r²SCAN+rVV10 force constants by finite differences in our DFT code, 4 runs (68 to 94 atoms): 429 to 2,729 s each on 16 vCPUs (AMD EPYC, Intel Xeon).", "r²SCAN+rVV10 force constants by finite differences in our DFT code (26 atoms): 561 s on 8 vCPUs (Intel Xeon)."]}